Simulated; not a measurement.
{"formula": "Hf2PSe2", "space_group": "R-3m", "property": "relaxed structure and formation energy", "method": {"name": "r²SCAN+rVV10", "program": "dft", "known_error": "On layered crystals in our tests, it missed measured formation enthalpies by 0.08 eV per atom and volumes by 1.9% on average. Its competing phases and elements may have used any of our builds. Put on one zero, their energies agreed within 0.13 meV per atom in nine of ten, but about one magnetic run in fifty ended in another state."}, "notes": ["A learned potential took the relaxation's first steps, and DFT finished it. No distortion of lower symmetry was looked for, except any that an order of spins or orbitals brings, so the crystal may be unstable against one.", "The values with spin–orbit coupling rest on a further run, with no atom moved. All the others leave it out.", "The hull is built from a list of measured and predicted phases of these elements, in the same method. Most of those were relaxed by a learned potential and then loosely by DFT, which in a few left the potential's cell as it was.", "In our tests the cohesive energies of 22 transition metals missed by 0.4 eV per atom on average, and a compound carries its elements' errors in proportion.", "The states at the Fermi level are averaged over about 0.1 eV.", "The formation energy is relative to hcp Hf, black P (measured enthalpies usually start from red P or else from white P, which lies higher) and trigonal Se.", "Our list of phases has no other structure of this formula, so none was compared."], "values": {"formation_energy_eV_per_atom": -1.495, "energy_above_hull_meV_per_atom": 14, "cohesive_energy_eV_per_atom": 5.96, "band_gap_eV": 0.0, "states_at_fermi_level_per_eV_per_atom": 0.25, "unenhanced_sommerfeld_coefficient_mJ_per_K2_per_mol_of_atoms": 0.59, "density_g_per_cm3": 8.28, "volume_Å3_per_atom": 21.89, "magnetic_order": "none", "formation_energy_with_spin_orbit_eV_per_atom": -1.492, "band_gap_with_spin_orbit_eV": 0.0, "states_at_fermi_level_with_spin_orbit_per_eV_per_atom": 0.25, "dimensions_of_bonding": 2, "is_polar": false, "nearest_neighbours_Å": {"Hf–P": 2.61, "Hf–Se": 2.66}, "neighbours": {"Hf": "3 P at 2.61 Å and 3 Se at 2.66 Å [HfP₃Se₃ octahedron]", "P": "6 Hf at 2.61 Å", "Se": "3 Hf at 2.66 Å"}, "shortest_distances_of_other_pairs_Å": {"Hf–Hf": 3.69}, "lowest_mixture_of_other_formulas": [{"formula": "HfSe2", "space_group": "P-3m1", "share_of_atoms": 0.6, "formation_energy_eV_per_atom": -1.545, "structure_is_from": "the Materials Project"}, {"formula": "HfP", "space_group": "P6_3/mmc", "share_of_atoms": 0.4, "formation_energy_eV_per_atom": -1.456, "structure_is_from": "the Materials Project"}], "energy_above_that_mixture_meV_per_atom": 14}, "structure": {"cell": {"a": 3.698, "c": 27.725}, "sites": [["Hf", "6c", 0, 0, 0.3875], ["P", "3a", 0, 0, 0], ["Se", "6c", 0, 0, 0.2217]], "relaxed_in": "r²SCAN+rVV10", "before_relaxation": {"source": "a calculated one from the Alexandria database", "space_group": "R-3m", "cell": {"a": 3.715, "c": 29.205}, "sites": [["Hf", "6c", 0, 0, 0.3849], ["P", "3a", 0, 0, 0], ["Se", "6c", 0, 0, 0.2265]]}}, "notes_on_the_results": {"notes": ["Through its 3 P and 3 Se, Hf shares edges with 9 Hf, and corners with 3 Hf (Hf–P–Hf 180°).", "The strongest bonds, judged by their lengths, form layers, and the shortest contact between those is Se–Se at 3.73 Å.", "No lower state came from starting with parallel spins."]}, "run_times": {"relaxation_and_ground_state": ["The learned potential PET-MAD, first guess at the structure, which DFT may not use (5 atoms): 13 s on 4 vCPUs (Intel Xeon).", "r²SCAN+rVV10 single point, 3 runs (5 atoms): from 5 s (432 k-points, light settings) to 8 s (100 k-points, spin-polarised) on 4 vCPUs, summing to 19 s.", "r²SCAN+rVV10 single point (5 atoms, 432 k-points, spin-polarised, light settings): 7 s on 16 vCPUs (Intel Xeon).", "r²SCAN+rVV10 relaxation (5 atoms, 432 k-points, 7 steps): 13 s on 4 vCPUs (AMD EPYC 9R45).", "r²SCAN+rVV10 relaxation (5 atoms, 1,024 k-points, 7 steps): 9 s on 16 vCPUs (AMD EPYC).", "r²SCAN+rVV10 single point with band energies (5 atoms, 512 k-points, bands at 267 k-points): 10 s on 4 vCPUs (AMD EPYC 9R45).", "r²SCAN+rVV10 single point with density of states (5 atoms, 200 k-points, 1,600-point k-mesh for the density of states): 14 s on 4 vCPUs (Intel Xeon Platinum 8375C).", "r²SCAN+rVV10+SOC single point with density of states (5 atoms, 200 k-points, 1,600-point k-mesh for the density of states): 15 s on 16 vCPUs (AMD EPYC).", "Together these used 13 vCPU-minutes."]}}